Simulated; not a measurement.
{"formula": "CsUNb2O8", "space_group": "P-3m1", "property": "effective masses", "method": {"name": "r²SCAN+U without spin–orbit coupling or phonons, as the bare bands' conductivity masses, averaged over each edge's carriers at 300 K", "program": "The DFT code and BoltzTraP2 26.3.1"}, "notes": ["A carrier's mass is the harmonic mean over directions.", "The distance to the next band is the least at one k-point, among the states within 0.1 eV of the edge.", "A density-of-states mass is that of one band with both spins which would hold as many carriers.", "The moments are held in their order, which a real crystal may have lost at 300 K. Another order, even of nearly the same energy, can halve or double a heavy mass.", "Values are capped at 50 mₑ. A heavier mass is only rough, and the interpolation's noise can make it far too light.", "These masses can depend strongly on the U, and with the same U two codes differed by a quarter in one of our tests. Real carriers in such a crystal may hop as small polarons, which are left out.", "In reality an actinide's 5f bands are much changed by spin–orbit coupling and by correlation, which are left out, so the figures for any edge that is made of them are only a rough guide.", "The remaining notes are on the crystal's structure and ground state.", "The ground state's moments on uranium are the spins alone, without the orbital moments that spin–orbit coupling brings. The real moments on uranium, and their order, may be quite different, or they may vanish.", "In our tests on UO₂, CeO₂ and CeF₃, the gap in r²SCAN+U was about 1 to 3 eV too narrow (against the measured gaps in Chen and Kaltsoyannis, J. Phys. Chem. C 126, 11426, 2022; Lukens et al., Chemical Science, 2023; and Itoh et al., Journal of Luminescence, 2009).", "With spin–orbit coupling a gap in r²SCAN+U is usually too narrow, so it needn't be nearer the real one than the gap without.", "r²SCAN+U can choose the wrong magnetic order, or give one to a crystal that really has none."], "caution": "Some of these results are doubtful; see the notes after them.", "structure": {"cell": {"a": 6.084, "c": 8.203}, "sites": [["Cs", "1a", 0, 0, 0], ["U", "1b", 0, 0, 0.5], ["Nb", "2d", "1/3", "2/3", 0.2714], ["O", "2d", "1/3", "2/3", 0.0589], ["O", "6i", 0.1634, 0.8366, 0.3442]], "relaxed_in": "r²SCAN+U (U = 1 eV on uranium)", "starting_structure": "a calculated one from the Alexandria database"}, "values": {"electron_mass_mₑ": 1.9, "electron_masses_by_direction_mₑ": {"in the ab plane": 1.2, "along c": "over 50"}, "electron_density_of_states_mass_mₑ": 3.0, "effective_density_of_conduction_states_at_300_K_per_cm3": 1.3e+20, "conduction_bottom_at": "A", "distance_to_the_next_conduction_band_of_its_spin_eV": 0.0, "distance_to_the_conduction_bottom_of_the_other_spin_eV": 0.3, "hole_mass_mₑ": "over 50", "hole_masses_by_direction_mₑ": {"in the ab plane": "over 50", "along c": "over 50"}, "hole_density_of_states_mass_mₑ": 24, "effective_density_of_valence_states_at_300_K_per_cm3": 3e+21, "valence_top_at": "K", "distance_to_the_next_valence_band_of_its_spin_eV": 1.11, "distance_to_the_valence_top_of_the_other_spin_eV": 1.13}, "ground_state": {"method": "r²SCAN+U", "program": "dft", "energy_above_hull_meV_per_atom": 99, "magnetic_order": "ferromagnetic", "kind_of_order_is_decided_in_this_method": false}, "notes_on_the_results": {"notes": ["Electrons, whose edge lies at A: 1.25 mₑ in the ab plane and 230 along c, with a harmonic mean of 1.87. Their density-of-states mass, that of one band with both spins which would hold as many carriers as all their valleys do, is 3.02 mₑ. Two bands of one spin meet at the edge, to within 5 meV. The other spin's edge lies about 0.30 eV higher.", "Holes, whose edge lies at K: 1300 mₑ in the ab plane and 900 along c, with a harmonic mean of 1100. Their density-of-states mass, that of one band with both spins which would hold as many carriers as all their valleys do, is 24.3 mₑ. At the edge's own wavevector, the next band of its spin lies 1.17 eV lower. Among the states within 0.1 eV of the edge, that vertical distance falls to about 1.11 eV. The other spin's edge lies about 1.13 eV lower.", "The remaining notes are on the crystal's structure and ground state.", "The magnetic order is undecided, since the lowest states are too close to rank with confidence."], "on_the_method": {"known_error": "We have no test on magnets or on bands as narrow as its holes', whose masses depend strongly on the functional and the U, and whose real carriers often hop as small polarons."}}, "run_times": {"this_property": ["r²SCAN+U single point with band energies, 5 runs (12 atoms, 144 k-points, spin-polarised): from 17 s (bands at 72 k-points) to 56 s (bands at 320 k-points) on 16 vCPUs (Intel Xeon), summing to 3.0 min.", "BoltzTraP2, band interpolation and Boltzmann transport (12 atoms, 9 bands, 208 irreducible k-points): 5 s on 4 vCPUs (AMD EPYC).", "Together these used 49 vCPU-minutes."]}}